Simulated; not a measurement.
{"formula": "C12H13NO", "space_group": "P2_1", "property": "relaxed structure and formation energy", "method": {"name": "r²SCAN+rVV10", "program": "dft", "known_error": "On molecular and organic crystals with hydrogen in our tests, none with a Hubbard U, it put 14 formation energies 0.1 eV per atom below their measured enthalpies, and made volumes 5% too small, on average. Its competing phases and elements may have used any of our builds. Put on one zero, their energies agreed within 0.13 meV per atom in nine of ten, but about one magnetic run in fifty ended in another state."}, "notes": ["The hull is built from a list of measured and predicted phases of these elements, in the same method. Most of those were relaxed by a learned potential and then loosely by DFT, which in a few left the potential's cell as it was.", "The formation energy leaves out zero-point energy, which matters with so much hydrogen, and in our tests those of compounds rich in N–H bonds lay 0.06 to 0.19 eV per atom below their measured enthalpies.", "The cohesive energy is relative to free atoms, and not to free molecules.", "An organic compound can lie far above the hull and still keep, since its bonds change only over high barriers.", "The groups are judged by their atoms' distances, and leave out bonds to metals.", "A label such as C1 counts that element's sites, in the structure's order.", "The formation energy is relative to graphite, H₂ molecules, O₂ molecules and N₂ molecules.", "Our list of phases has no other structure of this formula, so none was compared.", "In a crystal of molecules, the gap in r²SCAN+rVV10 was typically 35 to 45% narrower than by G₀W₀ in our tests."], "structure": {"cell": {"a": 6.902, "b": 8.247, "c": 8.263, "beta": 100.36}, "sites": [["C", "2a", 0.0132, 0, 0.1215], ["C", "2a", 0.0032, 0.1656, 0.5446], ["C", "2a", 0.0481, 0.6077, 0.7631], ["C", "2a", 0.0841, 0.1595, 0.387], ["C", "2a", 0.1236, 0.4586, 0.0204], ["C", "2a", 0.1665, 0.1394, 0.693], ["C", "2a", 0.2439, 0.6629, 0.7917], ["C", "2a", 0.2727, 0.2056, 0.3853], ["C", "2a", 0.3137, 0.518, 0.0472], ["C", "2a", 0.3302, 0.2621, 0.6905], ["C", "2a", 0.376, 0.621, 0.9322], ["C", "2a", 0.4008, 0.27, 0.529], ["H", "2a", 0.0687, 0.7832, 0.4455], ["H", "2a", 0.1137, 0.5753, 0.4595], ["H", "2a", 0.0766, 0.3763, 0.1082], ["H", "2a", 0.1078, 0.1505, 0.8068], ["H", "2a", 0.2166, 0.8398, 0.0705], ["H", "2a", 0.2244, 0.0161, 0.6882], ["H", "2a", 0.2925, 0.7395, 0.6997], ["H", "2a", 0.2786, 0.9266, 0.2595], ["H", "2a", 0.2764, 0.3839, 0.7115], ["H", "2a", 0.3313, 0.2041, 0.2721], ["H", "2a", 0.415, 0.4822, 0.1577], ["H", "2a", 0.4573, 0.2423, 0.7876], ["H", "2a", 0.5266, 0.6642, 0.951], ["O", "2a", 0.4408, 0.836, 0.481], ["N", "2a", 0.1977, 0.9341, 0.1441]], "relaxed_in": "r²SCAN+rVV10", "before_relaxation": {"source": "a measured one from the Crystallography Open Database", "space_group": "P2_1", "cell": {"a": 7.054, "b": 8.454, "c": 8.3, "beta": 99.72}, "sites": [["C", "2a", 0.0171, 0, 0.1261], ["C", "2a", 0.0183, 0.1466, 0.5508], ["C", "2a", 0.041, 0.6051, 0.7589], ["C", "2a", 0.0918, 0.1545, 0.3911], ["C", "2a", 0.1162, 0.46, 0.0121], ["C", "2a", 0.1819, 0.1289, 0.6944], ["C", "2a", 0.2301, 0.6608, 0.7857], ["C", "2a", 0.2698, 0.2083, 0.3853], ["C", "2a", 0.301, 0.5195, 0.0376], ["C", "2a", 0.3309, 0.258, 0.6897], ["C", "2a", 0.3593, 0.6205, 0.9238], ["C", "2a", 0.398, 0.2687, 0.5287], ["H", "2a", 0.0533, 0.7422, 0.4354], ["H", "2a", 0.0687, 0.5576, 0.4512], ["H", "2a", 0.0794, 0.3916, 0.089], ["H", "2a", 0.1317, 0.1356, 0.796], ["H", "2a", 0.21, 0.8574, 0.091], ["H", "2a", 0.2417, 0.026, 0.6899], ["H", "2a", 0.2702, 0.7268, 0.7083], ["H", "2a", 0.272, 0.9334, 0.249], ["H", "2a", 0.2761, 0.3588, 0.7134], ["H", "2a", 0.3132, 0.207, 0.2855], ["H", "2a", 0.3865, 0.4918, 0.1312], ["H", "2a", 0.4407, 0.2377, 0.7746], ["H", "2a", 0.4838, 0.6607, 0.9403], ["O", "2a", 0.4484, 0.8319, 0.4841], ["N", "2a", 0.1997, 0.937, 0.146]]}}, "values": {"formation_energy_eV_per_atom": -0.12, "energy_above_hull_meV_per_atom": 151, "cohesive_energy_eV_per_atom": 4.95, "band_gap_eV": 2.03, "gap_is_direct": true, "least_direct_gap_eV": 2.03, "density_g_per_cm3": 1.34, "volume_Å3_per_atom": 8.57, "magnetic_order": "none", "covalent_groups_of_non_metals_per_formula_unit": {"C12H13NO": 1}, "dimensions_of_bonding": 0, "is_polar": true, "nearest_neighbours_Å": {"H–N": 1.01, "C–H": 1.08, "C–O": 1.24, "C–C": 1.36, "C–N": 1.37}, "neighbours": {"C1": "1 N at 1.37 Å and 2 C at 1.41 and 1.42 Å", "C2, C6 and C10": "2 H at 1.09 to 1.10 Å (105 to 108° apart) and 2 C at 1.50 to 1.52 Å (C–C–C 110 to 114°)", "C3 and C4": "3 C at 1.36 to 1.51 Å", "C5, C7, C8, C9 and C11": "1 H at 1.08 to 1.09 Å and 2 C at 1.36 to 1.45 Å (C–C–C 119 to 123°)", "C12": "1 O at 1.24 Å and 2 C at 1.45 and 1.50 Å", "H1, H2, H3, H4, H6, H7, H9, H10, H11, H12 and H13": "1 C at 1.08 to 1.10 Å", "H5": "1 N at 1.01 Å", "H8": "1 N at 1.02 Å, facing 1 O at 2.10 Å (N–H···O 163°)", "O": "1 C at 1.24 Å", "N": "2 H at 1.01 and 1.02 Å (114° apart) and 1 C at 1.37 Å"}, "lowest_mixture_of_other_formulas": [{"formula": "CH4", "space_group": "I-43m", "share_of_atoms": 0.37, "formation_energy_eV_per_atom": -0.258, "structure_is_from": "the Materials Project"}, {"formula": "C", "share_of_atoms": 0.37}, {"formula": "NH3·H2O", "space_group": "Pbca", "share_of_atoms": 0.259, "formation_energy_eV_per_atom": -0.675}], "energy_above_that_mixture_meV_per_atom": 151}, "measured": ["Measured at 150 K: a = 7.054 Å, b = 8.454 Å, c = 8.300 Å and β = 99.72° (Qiu et al., The Journal of organic chemistry, 2018; COD 4035265). The relaxed volume is 5.2% smaller. In the measured cell, the relaxed fractional coordinates put every atom but H within 0.18 Å of its measured place, and every H within 0.35 Å. A measured place of H is often rough, above all where it was found with X-rays, which hardly see H and put it too near the atom that it is bonded to."], "notes_on_the_results": {"notes": ["DFT reaches this structure both by itself and after a learned potential has taken the relaxation's first steps. No distortion of lower symmetry was looked for, except any that an order of spins or orbitals brings, so the crystal may be unstable against one.", "Its volume ends 5% smaller than in the measured structure from which it began. The calculation leaves out thermal and zero-point expansion.", "The strongest bonds, judged by their lengths, form separate C₁₂H₁₃ON groups, and the shortest contact between those is H–O at 2.10 Å. Between atoms other than H it is O–N at 3.09 Å.", "No moments survive from a start with parallel spins.", "The band gap is direct, at the zone-boundary point k = (0, 0, 0.5). Here k is in the reciprocal axes of the conventional cell."]}, "run_times": {"relaxation_and_ground_state": ["The learned potential PET-MAD, first guess at the structure, which DFT may not use (54 atoms): 39 s on 4 vCPUs (Intel Xeon).", "r²SCAN+rVV10 single point, 2 runs (54 atoms, 24 k-points, spin-polarised): 20 to 23 s each on 16 vCPUs (Intel Xeon).", "r²SCAN+rVV10 relaxation, 3 runs (54 atoms): from 30 s (24 k-points, 14 steps) to 39 s (90 k-points, 2 steps) on 16 vCPUs (Intel Xeon), summing to 1.8 min.", "r²SCAN+rVV10 single point with band energies, 2 runs (54 atoms, 24 k-points): 28 s (bands at 74 k-points) and 28 s (bands at 24 k-points) on 16 vCPUs (Intel Xeon).", "Together these used 58 vCPU-minutes."]}}